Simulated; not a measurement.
{"formula": "PuSn4Te5", "space_group": "I4/mmm", "property": "band gap", "method": {"name": "HSE06, without phonons or spin–orbit coupling", "program": "dft", "known_error": "In our tests HSE06 left no gap in two magnets that are measured to have one of about 1 eV or more."}, "notes": ["The calculation keeps the crystal's symmetry, so it could miss a gap that needs orbitals or charges to order, or atoms to pair.", "The remaining notes are on the crystal's structure and ground state.", "A partly filled 5f shell has several states in r²SCAN, and a calculation can end in one that is up to 0.1 eV per atom above the lowest, with another gap and another ranking of the magnetic orders. In our tests, r²SCAN's volumes for metals with moments on plutonium ran from 6% too small to 10% too large.", "The ground state's moments on plutonium are the spins alone, without the orbital moments that spin–orbit coupling brings. The real moments on plutonium, and their order, may be quite different, and in many such metals they vanish.", "DFT can miss strong correlation in the 5f bands of plutonium, so the real states at the Fermi level may be quite different.", "r²SCAN+rVV10 can give a metal moments that are too large, or that the real one lacks, and can choose the wrong order."], "caution": "Some of these results are doubtful; see the notes after them.", "structure": {"cell": {"a": 4.487, "c": 31.879}, "sites": [["Pu", "2a", 0, 0, 0], ["Sn", "4e", 0, 0, 0.2016], ["Sn", "4e", 0, 0, 0.3995], ["Te", "2b", 0, 0, 0.5], ["Te", "4e", 0, 0, 0.1009], ["Te", "4e", 0, 0, 0.2999]], "relaxed_in": "r²SCAN+rVV10", "starting_structure": "a calculated one from the Alexandria database"}, "values": {"band_gap_eV": 0.0}, "ground_state": {"method": "r²SCAN+rVV10", "program": "dft", "energy_above_hull_meV_per_atom": 58, "band_gap_eV": 0.0, "band_gap_with_spin_orbit_eV": 0.0, "magnetic_order": "ferromagnetic", "kind_of_order_is_decided_in_this_method": false}, "notes_on_the_results": {"notes": ["It isn't counted as a half-metal in HSE06: the minority spin has a gap of 0.53 eV, but the Fermi level lies at or beyond its upper edge.", "HSE06's state is the lower of two that were found with the d or f orbitals filled differently, by 5 meV per atom.", "The remaining notes are on the crystal's structure and ground state.", "The magnetic order is undecided, since the lowest states are too close to rank with confidence.", "The magnetic order is in doubt, since the runs that ranked the orders may have filled the orbitals differently.", "Spin–orbit coupling takes the ground state's density of states at the Fermi level from 0.29 to 0.82 per eV per atom. So large a change may come from a sharp peak, and is then unreliable."]}, "run_times": {"this_property": ["HSE06 single point with band energies (10 atoms, 49 k-points, bands at 5 k-points, spin-polarised): 5.7 min on 16 vCPUs (Intel Xeon).", "HSE06 single point with band energies, 3 runs (10 atoms, 49 k-points, bands at 5 k-points, spin-polarised): 3.2 to 11 min each on 32 vCPUs (Intel Xeon), summing to 20 min.", "PBEsol+U single point, 3 runs (10 atoms, 25 k-points, spin-polarised): 7 s each on 4 vCPUs (AMD EPYC), summing to 21 s.", "PBEsol+U search for the lowest filling of the orbitals (10 atoms, 25 k-points, spin-polarised, light settings): 95 s on 4 vCPUs (AMD EPYC).", "HSE06 single point with band energies, with its SCF unconverged (10 atoms, 49 k-points, bands at 5 k-points, spin-polarised): 2.5 min on 32 vCPUs (Intel Xeon).", "Together these used 14 vCPU-hours."]}}